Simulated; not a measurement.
{"formula": "YSe", "space_group": "Fm-3m", "property": "Bader charges", "method": {"name": "r²SCAN, with Bader's analysis of the density", "program": "our DFT code", "known_error": "In our tests on over 100 crystals, our DFT code's and VASP's mean charges of an element differed by 0.01 e in the median, and by about 0.3 e at most, in perchlorates, where our DFT code's match a calculation with all the electrons."}, "notes": ["A Bader charge is not an oxidation state: in a salt it's usually smaller, and in an alloy it also counts how the atoms share the space.", "Our own script averages the atoms' charges, and gives any maximum of the density on a bond between two like atoms of a non-metal or metalloid to those atoms.", "Electrons between the atoms, as in an electride, count as an atom's unless the density has a maximum there."], "values": {"mean_charges_e": {"Y": 1.68, "Se": -1.68}, "mean_basin_volumes_Å3": {"Y": 16.2, "Se": 31.6}}, "structure": {"cell": {"a": 5.76}, "sites": [["Y", "4a", 0, 0, 0], ["Se", "4b", 0.5, 0.5, 0.5]], "relaxed_in": "r²SCAN", "starting_structure": "a measured one from the Crystallography Open Database"}, "ground_state": {"method": "r²SCAN", "program": "our DFT code", "energy_above_hull_meV_per_atom": 0, "magnetic_order": "none"}, "run_times": {"this_property": ["Our DFT code, r²SCAN single point with Bader charges (2 atoms, 16×16×16 k-mesh): 2 s on 4 vCPUs (AMD EPYC)."]}}